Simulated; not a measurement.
{"formula": "Ba3SnP3", "space_group": "P2_1/c", "property": "orbital make-up of the electronic states", "method": {"name": "r²SCAN+rVV10, with Löwdin's projections of the states", "program": "our DFT code", "known_error": "In our tests on 61 crystals, our DFT code and VASP agreed within 0.05 eV on a centre and 1 point on a share nine times in ten, but another choice of orbitals often changes a share by 10 to 60% of itself, and typically moves a centre by 0.1 eV, or by 0.3 for an early metal's d and 0.7 for a metal's p."}, "notes": ["Our DFT code projects the states on free atoms' orbitals, made orthogonal by Löwdin's method, and our own script averages over energy, so counts and shares are approximate.", "A shell's centre is the mean energy of the middle 80% of its filled states, over all its element's atoms, and its marks are the means around their 10% and 90% points. Its count includes its share of the bonds, so a formally empty shell has one too.", "Energies are from the valence-band top, and states are counted down to −17 eV. A shell may have gaps between its marks, so its centre is a mean and needn't be a level. Weight in a distant band can pull a mark far out, and the centre too.", "The shares of the highest filled and the lowest empty state are means over any states that are degenerate with them. Those within 0.3 eV can differ, since a flatter band nearby can outweigh that state.", "The rest of the states lies in shells that aren't named, such as most elements' outer s, or in no orbital, as between the atoms. Most metals' empty p shells aren't projected on, so their neighbours' counts and shares take in part of that weight.", "The empty d shell of Ba is projected on for the shares, and not for the counts.", "The d shell of Ba is wide enough to take in part of the neighbours' states, so its weight in the filled states can be too high.", "These states are calculated without spin–orbit coupling, which would split Ba 5p and Sn 5p."], "caution": "The crystal's structure or ground state is in some doubt; see the notes after the results.", "values": {"filled_shells": {"Ba 5p": {"electrons_per_atom": 6.0, "centre_eV": -13.53, "lower_mark_eV": -13.9, "upper_mark_eV": -12.9}, "Sn 5s": {"electrons_per_atom": 1.3, "centre_eV": -8.17, "lower_mark_eV": -11.0, "upper_mark_eV": -4.7}, "Sn 5p": {"electrons_per_atom": 2.5, "centre_eV": null, "lower_mark_eV": null, "upper_mark_eV": -1.7}, "P 3p": {"electrons_per_atom": 4.6, "centre_eV": -1.78, "lower_mark_eV": -4.1, "upper_mark_eV": -0.7}}, "shares_within_0.3_eV_of_the_valence_band_top_percent": {"P 3p": 69, "Sn 5p": 10, "Ba 5d": 10, "Sn 5s": 3, "the rest": 7}, "shares_within_0.3_eV_of_the_conduction_band_bottom_percent": {"Ba 5d": 60, "P 3p": 15, "Sn 5s": 14, "Sn 5p": 3, "the rest": 9}, "shares_of_the_highest_filled_state_percent": {"P 3p": 75, "Sn 5p": 9, "Ba 5d": 6, "Sn 5s": 4, "the rest": 6}, "shares_of_the_lowest_empty_state_percent": {"Ba 5d": 59, "Sn 5s": 19, "P 3p": 11, "Sn 5p": 4, "the rest": 8}}, "structure": {"cell": {"a": 8.819, "b": 12.697, "c": 8.625, "beta": 114.23}, "sites": [["Ba", "4e", 0.0001, 0.1648, 0.0088], ["Ba", "4e", 0.2321, 0.5696, 0.2016], ["Ba", "4e", 0.4396, 0.2053, 0.821], ["Sn", "4e", 0.3354, 0.5062, 0.8616], ["P", "4e", 0.1664, 0.1322, 0.433], ["P", "4e", 0.2574, 0.6972, 0.8749], ["P", "4e", 0.3407, 0.0314, 0.0806]], "relaxed_in": "r²SCAN+rVV10", "starting_structure": "a calculated one from the Materials Project"}, "ground_state": {"method": "r²SCAN+rVV10", "program": "our DFT code", "energy_above_hull_meV_per_atom": 0, "magnetic_order": "none"}, "notes_on_the_results": {"notes": ["Part of Sn 5p lies far down, among the s bands, which pull its lower mark down to −9.9 eV, and can pull its centre too, which comes out at −4.46 eV, so neither is given as a value.", "The highest energy at which Ba 5p holds most of the states is −13.16 eV, and the next band begins 2.00 eV above that.", "The remaining notes are on the crystal's structure and ground state.", "At its size, the gap in r²SCAN+rVV10 is typically 20 to 40% too narrow, by our tests, and can be under half the real one."]}, "run_times": {"this_property": ["Our DFT code, r²SCAN+rVV10 single point with density of states, 2 runs (28 atoms, 36 k-points, 245-point k-mesh for the density of states): 1.9 to 2.0 min each on 16 vCPUs (AMD EPYC).", "Of these, the runs added for the analysis of the shells (methods run: r²SCAN+rVV10) used 32 vCPU-minutes.", "Of these, the runs added for the analysis of the band edges (methods run: r²SCAN+rVV10) used 30 vCPU-minutes.", "A calculation may also rest on runs that weren't added for it."]}}